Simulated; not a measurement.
{"formula": "ZnS", "space_group": "R3m", "property": "spin–orbit splittings at the band edges", "method": {"name": "r²SCAN with spin–orbit coupling", "program": "dft", "known_error": "In our tests on 11 semiconductors with no atom heavier than tellurium, r²SCAN's split-off energies were typically 5% under the measured ones (in Carrier and Wei, arXiv:cond-mat/0403409), while its gaps are usually too narrow, and its spin splittings have had only one test against measurement (Sakano et al., arXiv:1205.3005)."}, "notes": ["The bands, and so the gap, were made self-consistent with spin–orbit coupling, with no atom moved.", "The remaining notes are on the crystal's structure and ground state.", "A crystal with this formula and space group has been made, but this one began from another, predicted structure, and needn't have the same arrangement of atoms.", "The gap in r²SCAN is typically 20 to 30% too narrow, by our tests."], "caution": "Some of these results are doubtful; see the notes after them.", "structure": {"cell": {"a": 3.81, "c": 93.407}, "sites": [["Zn", "3a", 0, 0, 0], ["Zn", "3a", 0, 0, 0.0667], ["Zn", "3a", 0, 0, 0.1667], ["Zn", "3a", 0, 0, 0.2667], ["Zn", "3a", 0, 0, 0.3667], ["Zn", "3a", 0, 0, 0.4667], ["Zn", "3a", 0, 0, 0.5666], ["Zn", "3a", 0, 0, 0.6334], ["Zn", "3a", 0, 0, 0.7667], ["Zn", "3a", 0, 0, 0.8667], ["S", "3a", 0, 0, 0.025], ["S", "3a", 0, 0, 0.0917], ["S", "3a", 0, 0, 0.1917], ["S", "3a", 0, 0, 0.2917], ["S", "3a", 0, 0, 0.3917], ["S", "3a", 0, 0, 0.4917], ["S", "3a", 0, 0, 0.5916], ["S", "3a", 0, 0, 0.6583], ["S", "3a", 0, 0, 0.7917], ["S", "3a", 0, 0, 0.8916]], "relaxed_in": "r²SCAN", "starting_structure": "a calculated one from the Open Quantum Materials Database"}, "values": {"r²SCAN_gap_without_the_coupling_eV": 2.72, "r²SCAN_gap_with_the_coupling_eV": 2.7, "valence_top_at": "Γ", "conduction_bottom_at": "Γ", "valence_spin_splitting_meV": 0, "valence_spin_splitting_coefficient_α_eV_Å": "under 0.05", "conduction_spin_splitting_meV": 0, "conduction_spin_splitting_coefficient_α_eV_Å": "under 0.05"}, "measured": ["Measured on ZnS (zincblende, F-43m): band gap 3.7 eV (300 K).", "Measured on ZnS (β, F-43m): band gap 3.54 eV (300 K)."], "ground_state": {"method": "r²SCAN", "program": "dft", "energy_above_hull_meV_per_atom": 0, "magnetic_order": "none"}, "notes_on_the_results": {"notes": ["Without the coupling, the valence edge at Γ has three levels within 17 meV. With it, the second pair of levels there lies 10 meV lower than the first, and the third 61 meV lower. The closest fit to one threefold level has a split-off energy of 55 meV. That doesn't count as a value, since without the coupling another level lies only 81 meV beyond them, and may be among those pairs.", "Without the coupling, the conduction edge isn't a threefold level that lies clear of the other bands, so it gets no split-off energy.", "Spins at the valence edge: the band's two branches lie within 1 meV of each other. Near Γ they have no splitting that is linear in k, or one with a coefficient under 0.05 eV Å. The fit gives about 0.011, which is too small to be resolved here.", "Spins at the conduction edge: the band's two branches lie within 1 meV of each other. Near Γ they have no splitting that is linear in k, or one with a coefficient under 0.05 eV Å."]}, "run_times": {"this_property": ["r²SCAN+SOC single point with band energies (20 atoms, 49 k-points, with a search for the band edges over many further k-points): 59 s on 16 vCPUs (Intel Xeon)."]}}